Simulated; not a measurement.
{"formula": "Sr3MgRe2N6", "space_group": "P-3m1", "property": "band gap", "method": {"name": "HSE06, without phonons or spin–orbit coupling, but for the values that name the coupling", "program": "dft", "known_error": "In our tests on 150 semiconductors to which it gave 1 to 4 eV, HSE06 missed the measured gap by 0.3 eV on average, and was up to about 1 eV too narrow in ionic ones."}, "notes": ["The change that spin–orbit coupling makes to the gap is from HSE06 made self-consistent with it.", "In our tests on 16 gaps under 4 eV, HSE06 with the coupling was 0.2 eV narrower than measured on average, and it can be 1 eV narrower in an ionic crystal."], "values": {"band_gap_eV": 2.06, "gap_type": "indirect", "valence_top_at": "Γ", "conduction_bottom_at": "A", "least_direct_gap_eV": 2.17, "least_direct_gap_at": "A", "band_gap_with_spin_orbit_eV": 2.01, "least_direct_gap_with_spin_orbit_eV": 2.11}, "structure": {"cell": {"a": 5.977, "c": 6.718}, "sites": [["Sr", "1a", 0, 0, 0], ["Sr", "2d", "1/3", "2/3", 0.302], ["Mg", "1b", 0, 0, 0.5], ["Re", "2d", "1/3", "2/3", 0.768], ["N", "6i", 0.1666, 0.8334, 0.7054]], "relaxed_in": "r²SCAN", "starting_structure": "a calculated one from the Alexandria database"}, "ground_state": {"method": "r²SCAN", "program": "dft", "energy_above_hull_meV_per_atom": 0, "band_gap_eV": 1.45, "band_gap_with_spin_orbit_eV": 1.4, "magnetic_order": "none"}, "run_times": {"this_property": ["HSE06 single point with band energies (12 atoms, 100 k-points, bands at 2 k-points): 39 s on 16 vCPUs (Intel Xeon).", "HSE06 single point (12 atoms, 18 k-points): 8 s on 16 vCPUs (AMD EPYC).", "HSE06+SOC single point (12 atoms, 18 k-points): 24 s on 16 vCPUs (AMD EPYC).", "Together these used 19 vCPU-minutes."]}}